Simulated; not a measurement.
{"material": "amorphous SiO₂/largely crystalline HfO₂ with an oxide layer of 75% Ba and 25% W", "family": "dipole layers between amorphous silica and largely crystalline hafnia", "design": {"dopant": "W", "codopant": "Ba", "share": 75}, "added_cations_1e14_per_cm2": {"Ba": 5.44, "W": 1.81}, "method": "Learned potentials made this structure. NEP89 quenched the two films, and PET-MAD relaxed them, and then, with every mass set to 25 u, melted the middle of the stack at 5000 K, held it at 3200 K for 4.5 ps, cooled it to 1400 K in 9 ps and then to 100 K, and relaxed it. r²SCAN at 500 eV (PAW, Γ point, dipole correction) then relaxed it for up to 12 steps, towards 0.12 eV/Å. Atoms tagged 0 stayed where the potentials put them, and those tagged 2 moved as one body. The undoped stacks' and crystalline oxides' values were calculated beforehand in the DFT code, with the same PAW files. A threshold shift is the vacuum step of a blank, which is the same stack with a layer of HfO₂, less this stack's.", "check_against_measurements": "This method missed its check: for six elements, differences between mean shifts were 0.32 V off, where 0.25 was allowed and predicting no change gives 0.44. That supports a large change's direction, and not its size. The other quantities are unchecked. No measured shift was compared for Ba. No measured shift was compared for W.", "limits": "There is no silicon channel, gate metal or fixed charge, and the layer was put at the interface by hand. The potentials have no explicit long-range electrostatics. PET-MAD's energies favour large dipoles more than r²SCAN's do, so it probably exaggerates differences between layers. The slab's free faces can set its gap. The melt's height is fixed by an assumed volume for each oxide, which the added thickness mostly repeats.", "note": "This is one small glass. Its step scatters from glass to glass by 0.6 to 1.2 V, depending on the layer, so only the mean of many is a prediction. A state's shares are as the DFT code divides it among the atoms, and another division would give other shares.", "zero_of_the_shifts": "The blank only adds HfO₂ to HfO₂, which should shift nothing, yet its vacuum step lies 0.26 ± 0.05 V from that of the stack with no layer, for an unknown cause. So the zero of these shifts is unsure by about that much, and those from the blank were mostly more negative than the measured ones.", "threshold_shift_of_all_cells_V": {"mean": -1.109, "standard_error": 0.077, "cells": 126, "mean_from_the_stack_with_no_layer": -0.844}, "r2SCAN": {"vacuum_step_hafnia_less_silica_eV": 0.179, "slab_gap_eV": 3.698, "highest_filled_state_shares": {"Si": 0.0, "O": 0.94, "Hf": 0.04, "Ba": 0.01, "W": 0.0}, "lowest_empty_state_shares": {"Si": 0.34, "O": 0.57, "Hf": 0.0, "Ba": 0.03, "W": 0.06}, "threshold_shift_V": -2.2, "largest_force_left_eV_per_angstrom": 0.069, "dopants": {"Ba": {"effective_coordination_number": 5.04, "oxygen_bond_angstrom": 2.674, "share_of_its_oxygens_on_Si": 0.23, "share_of_its_oxygens_on_Hf": 0.62}, "W": {"effective_coordination_number": 4.13, "oxygen_bond_angstrom": 1.817, "share_of_its_oxygens_on_Si": 0.2, "share_of_its_oxygens_on_Hf": 0.3}}, "Si_O_Si_bridges": 45, "oxygens_on_one_Si": 6, "O_O_bonds": 0}, "structure_from_the_learned_potentials": {"cell_angstrom": [10.5, 10.5, 30.0], "elements": "Si O O Si O O Si O O O O O O O O O O O Si Si O Si O O O O Si Si O O Si O O Si Si O Si O Si Si O O O O Si Si O O O O O O O Si Si O O O Si Si Si O O Si O O O Si O O O Si O Hf Hf O Hf O O O Hf O O Hf O O O O O O Hf Hf Hf O O O O Hf O Hf Hf O O Hf Hf O O Hf O Hf Hf O Hf O Hf O Hf O O O O O Hf O O Hf O O O Hf O O O O O O O O O O O Hf O Hf Ba O Ba O Ba O O Ba Ba O O O O O Ba W O W O O", "tags": "11011001011100100110111101100100010001010000011110010010001101101000101011122212211221222112121122221112122112222112111122112212112121122122111211111111111111111111", "positions_angstrom": [[4.686, 9.886, 11.554], [3.517, 6.638, 9.902], [6.627, 9.704, 5.468], [10.313, 1.433, 10.64], [8.577, 7.196, 9.61], [6.718, 4.893, 7.662], [4.509, 2.993, 8.375], [5.869, 2.992, 9.33], [7.6, 8.615, 7.759], [0.981, 1.06, 11.7], [5.176, 5.72, 11.781], [7.348, 9.339, 10.366], [5.556, 5.339, 5.324], [1.045, 4.351, 5.985], [4.428, 9.956, 9.925], [8.348, 3.036, 8.325], [1.243, 9.675, 5.599], [7.787, 4.743, 10.144], [8.92, 6.084, 13.909], [0.204, 8.68, 6.375], [4.75, 8.255, 11.766], [8.615, 9.759, 11.268], [0.957, 9.225, 12.87], [10.039, 9.182, 15.163], [4.457, 6.346, 7.444], [8.852, 0.903, 11.179], [4.887, 6.958, 10.801], [7.862, 9.688, 6.544], [9.864, 2.401, 6.288], [9.673, 5.037, 8.366], [4.021, 10.445, 8.484], [7.293, 3.114, 5.876], [2.915, 6.08, 5.351], [0.12, 4.084, 9.333], [3.371, 5.82, 8.507], [4.822, 3.277, 6.795], [7.117, 3.914, 8.905], [0.135, 0.719, 9.218], [1.555, 5.878, 6.241], [9.075, 5.732, 9.737], [3.652, 4.265, 8.924], [3.831, 10.454, 5.364], [1.917, 5.953, 7.822], [3.85, 1.557, 8.574], [6.113, 4.17, 6.323], [1.774, 10.11, 11.817], [5.988, 7.264, 9.613], [7.544, 6.573, 13.292], [5.856, 0.286, 12.079], [1.891, 1.73, 6.217], [5.171, 9.845, 7.503], [0.038, 5.377, 10.481], [8.015, 0.734, 7.033], [0.844, 2.901, 6.721], [10.091, 8.767, 13.64], [9.223, 9.119, 5.866], [2.683, 10.059, 7.649], [0.941, 3.118, 8.335], [0.463, 9.626, 9.397], [7.295, 8.136, 9.278], [2.395, 0.167, 6.162], [8.871, 5.793, 15.532], [8.774, 9.322, 12.798], [8.362, 2.306, 6.854], [1.808, 9.47, 10.289], [4.749, 7.971, 5.445], [0.517, 7.113, 5.983], [4.431, 6.442, 5.83], [9.877, 9.125, 10.478], [0.293, 8.938, 7.982], [10.204, 3.018, 10.502], [5.069, 9.499, 5.904], [4.086, 4.578, 14.243], [6.336, 1.954, 20.547], [3.594, 5.623, 16.01], [3.536, 9.13, 22.856], [4.654, 7.382, 23.145], [6.019, 0.379, 24.617], [7.122, 0.185, 20.124], [3.535, 5.635, 22.857], [4.652, 0.381, 23.142], [8.329, 3.524, 16.951], [5.59, 9.354, 16.568], [7.317, 9.124, 24.246], [3.536, 2.133, 22.855], [1.741, 0.078, 19.993], [8.787, 5.628, 22.857], [6.063, 2.125, 22.659], [8.461, 0.375, 24.668], [5.378, 6.509, 15.486], [5.792, 5.588, 13.779], [2.069, 9.129, 24.25], [0.721, 5.828, 20.469], [3.212, 3.882, 24.669], [2.631, 5.322, 19.973], [5.166, 3.905, 20.907], [8.461, 3.873, 24.667], [4.651, 3.883, 23.143], [8.466, 7.376, 24.674], [7.314, 2.124, 24.243], [3.54, 0.572, 19.346], [6.889, 4.062, 14.387], [7.65, 5.312, 19.086], [2.066, 2.131, 24.245], [3.534, 7.23, 19.343], [0.77, 3.881, 24.619], [8.788, 9.124, 22.856], [0.2, 9.139, 20.244], [5.028, 5.77, 18.97], [9.905, 7.376, 23.148], [9.901, 3.876, 23.144], [0.817, 9.12, 22.666], [7.316, 5.625, 24.246], [10.117, 9.203, 18.434], [5.987, 9.165, 20.562], [3.218, 7.383, 24.676], [0.687, 1.943, 20.454], [7.092, 7.68, 19.953], [2.59, 2.452, 19.791], [4.693, 0.456, 21.058], [6.065, 9.122, 22.662], [6.024, 7.376, 24.619], [3.904, 3.927, 19.24], [10.368, 3.902, 20.902], [6.02, 3.879, 24.617], [2.066, 5.631, 24.249], [9.966, 7.35, 21.05], [0.813, 2.125, 22.661], [3.029, 8.797, 15.165], [9.084, 3.916, 18.885], [6.064, 5.626, 22.661], [1.689, 7.702, 19.913], [0.814, 5.625, 22.663], [7.892, 2.971, 20.169], [5.058, 2.072, 18.908], [3.212, 0.382, 24.667], [8.786, 2.124, 22.853], [4.41, 9.141, 19.216], [0.775, 7.376, 24.624], [0.77, 0.381, 24.618], [3.046, 0.28, 17.347], [6.361, 5.839, 20.461], [4.801, 7.31, 21.074], [9.902, 0.375, 23.144], [1.704, 4.919, 13.045], [10.417, 5.445, 18.714], [0.551, 7.258, 16.787], [3.126, 7.026, 17.444], [5.748, 2.593, 16.242], [1.85, 5.806, 15.22], [10.122, 7.118, 13.496], [0.183, 0.639, 16.73], [6.944, 2.398, 12.334], [10.312, 2.247, 18.732], [9.983, 0.411, 21.06], [9.433, 4.564, 13.475], [4.421, 0.814, 14.92], [3.278, 10.362, 12.253], [7.142, 7.276, 17.238], [9.006, 3.625, 15.212], [8.472, 2.039, 14.619], [4.034, 9.961, 15.981], [3.82, 4.038, 17.236], [0.178, 3.256, 15.554]]}, "structure_after_r2SCAN": {"cell_angstrom": [10.5, 10.5, 30.0], "elements": "Si O O Si O O Si O O O O O O O O O O O Si Si O Si O O O O Si Si O O Si O O Si Si O Si O Si Si O O O O Si Si O O O O O O O Si Si O O O Si Si Si O O Si O O O Si O O O Si O Hf Hf O Hf O O O Hf O O Hf O O O O O O Hf Hf Hf O O O O Hf O Hf Hf O O Hf Hf O O Hf O Hf Hf O Hf O Hf O Hf O O O O O Hf O O Hf O O O Hf O O O O O O O O O O O Hf O Hf Ba O Ba O Ba O O Ba Ba O O O O O Ba W O W O O", "tags": "11011001011100100110111101100100010001010000011110010010001101101000101011122212211221222112121122221112122112222112111122112212112121122122111211111111111111111111", "positions_angstrom": [[4.569, 9.881, 11.563], [3.46, 6.698, 9.85], [6.627, 9.704, 5.468], [10.219, 1.47, 10.592], [8.528, 7.219, 9.641], [6.718, 4.893, 7.662], [4.509, 2.993, 8.375], [5.868, 2.991, 9.317], [7.6, 8.615, 7.759], [0.827, 1.041, 11.693], [5.022, 5.691, 11.717], [7.213, 9.412, 10.285], [5.556, 5.339, 5.324], [1.045, 4.351, 5.985], [4.334, 9.923, 9.926], [8.348, 3.036, 8.325], [1.243, 9.675, 5.599], [7.78, 4.758, 10.129], [8.48, 6.3, 13.807], [0.204, 8.68, 6.375], [4.659, 8.249, 11.772], [8.445, 9.91, 11.19], [0.79, 9.223, 12.856], [9.794, 9.385, 15.085], [4.457, 6.346, 7.444], [8.692, 1.045, 11.035], [4.805, 6.968, 10.782], [7.862, 9.688, 6.544], [9.864, 2.401, 6.288], [9.659, 5.065, 8.344], [4.021, 10.445, 8.484], [7.293, 3.114, 5.876], [2.915, 6.08, 5.351], [0.113, 4.114, 9.315], [3.371, 5.82, 8.507], [4.822, 3.277, 6.795], [7.117, 3.914, 8.905], [0.094, 0.759, 9.175], [1.555, 5.878, 6.241], [9.057, 5.759, 9.725], [3.652, 4.265, 8.924], [3.831, 10.454, 5.364], [1.917, 5.953, 7.822], [3.85, 1.557, 8.574], [6.113, 4.17, 6.323], [1.635, 10.098, 11.825], [5.941, 7.269, 9.615], [7.123, 6.828, 13.186], [5.733, 0.311, 12.05], [1.891, 1.73, 6.217], [5.171, 9.845, 7.503], [0.022, 5.415, 10.455], [8.015, 0.734, 7.033], [0.844, 2.901, 6.721], [9.864, 8.9, 13.585], [9.223, 9.119, 5.866], [2.683, 10.059, 7.649], [0.941, 3.118, 8.335], [0.373, 9.659, 9.39], [7.24, 8.147, 9.277], [2.395, 0.167, 6.162], [8.387, 6.04, 15.429], [8.602, 9.549, 12.732], [8.362, 2.306, 6.854], [1.685, 9.449, 10.303], [4.749, 7.971, 5.445], [0.517, 7.113, 5.983], [4.431, 6.442, 5.83], [9.716, 9.246, 10.427], [0.293, 8.938, 7.982], [10.222, 3.06, 10.489], [5.069, 9.499, 5.904], [3.658, 4.914, 14.279], [5.394, 2.352, 20.436], [3.114, 6.191, 15.941], [2.628, 9.509, 22.724], [3.745, 7.76, 23.012], [5.11, 0.758, 24.485], [6.213, 0.599, 20.015], [2.626, 6.014, 22.724], [3.743, 0.759, 23.01], [7.646, 3.829, 16.868], [5.14, 9.799, 16.746], [6.409, 9.503, 24.113], [2.628, 2.511, 22.722], [0.784, 0.449, 19.589], [7.878, 6.006, 22.724], [5.154, 2.503, 22.526], [7.553, 0.753, 24.535], [5.041, 6.803, 15.49], [5.4, 5.838, 13.785], [1.16, 9.508, 24.117], [-0.163, 6.212, 20.362], [2.304, 4.261, 24.536], [1.718, 5.705, 19.808], [4.215, 4.276, 20.79], [7.553, 4.252, 24.534], [3.743, 4.262, 23.01], [7.558, 7.755, 24.541], [6.405, 2.503, 24.111], [2.668, 0.941, 19.147], [6.448, 4.273, 14.347], [6.744, 5.69, 18.893], [1.157, 2.51, 24.112], [2.679, 7.611, 19.259], [-0.139, 4.26, 24.486], [7.88, 9.503, 22.723], [-0.707, 9.488, 20.063], [4.133, 6.131, 18.889], [8.997, 7.755, 23.016], [8.993, 4.255, 23.011], [-0.092, 9.498, 22.533], [6.408, 6.004, 24.113], [9.085, 9.42, 18.282], [5.108, 9.553, 20.439], [2.309, 7.762, 24.543], [-0.179, 2.296, 20.322], [6.217, 8.044, 19.885], [1.696, 2.808, 19.627], [3.755, 0.85, 20.91], [5.156, 9.501, 22.529], [5.116, 7.755, 24.486], [2.999, 4.31, 19.1], [9.465, 4.273, 20.761], [5.111, 4.258, 24.484], [1.157, 6.01, 24.116], [9.077, 7.732, 20.916], [-0.096, 2.503, 22.528], [3.007, 8.956, 14.981], [8.204, 4.287, 18.864], [5.155, 6.005, 22.528], [0.781, 8.066, 19.707], [-0.094, 6.004, 22.53], [6.913, 3.462, 20.143], [4.159, 2.467, 18.756], [2.304, 0.761, 24.535], [7.877, 2.502, 22.72], [3.512, 9.525, 19.136], [-0.134, 7.754, 24.491], [-0.138, 0.76, 24.486], [2.412, 0.561, 17.105], [5.484, 6.184, 20.328], [3.921, 7.689, 20.951], [8.994, 0.754, 23.011], [1.19, 4.812, 13.265], [9.482, 5.843, 18.627], [-0.07, 7.443, 16.745], [2.45, 7.531, 17.329], [4.986, 3.114, 16.199], [1.41, 6.291, 15.064], [9.727, 7.271, 13.409], [-0.584, 0.911, 16.717], [6.692, 2.508, 12.378], [9.38, 2.596, 18.648], [9.133, 0.756, 20.918], [8.918, 4.752, 13.395], [4.104, 1.11, 14.853], [3.147, 10.354, 12.235], [6.812, 7.782, 17.296], [8.445, 3.9, 15.203], [8.09, 2.248, 14.616], [3.651, 10.27, 15.918], [3.022, 4.535, 17.106], [-0.356, 3.65, 15.589]]}, "run_times": ["melt and quench of 2 cells with the learned potential PET-MAD, 64 runs (164 atoms): 1,806 to 5,911 s each on 4 vCPUs (AMD EPYC, Intel Xeon).", "r²SCAN relaxation, 127 runs (164 atoms): 127 to 850 s each on 16 vCPUs (AMD EPYC, Intel Xeon).", "HSE06 single point, 4 runs (164 atoms): 457 to 719 s each on 16 vCPUs (AMD EPYC)."]}